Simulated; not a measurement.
{"formula": "Cs2Sn(NH2)6", "space_group": "P-3", "property": "band gap", "method": {"name": "HSE06, without phonons or spin–orbit coupling, but for the values that name the coupling", "program": "dft"}, "notes": ["The change that spin–orbit coupling makes to the gap is from HSE06 made self-consistent with it."], "values": {"band_gap_eV": 4.25, "gap_type": "direct", "valence_top_at": "Γ", "conduction_bottom_at": "Γ", "least_direct_gap_eV": 4.25, "band_gap_with_spin_orbit_eV": 4.22, "least_direct_gap_with_spin_orbit_eV": 4.22}, "structure": {"cell": {"a": 6.869, "c": 5.554}, "sites": [["Cs", "2d", "1/3", "2/3", 0.2402], ["Sn", "1a", 0, 0, 0], ["N", "6g", 0.1071, 0.3028, 0.7824], ["H", "6g", 0.0682, 0.2584, 0.6064], ["H", "6g", 0.1269, 0.7226, 0.7853]], "relaxed_in": "r²SCAN+rVV10", "starting_structure": "a calculated one from the Materials Project"}, "ground_state": {"method": "r²SCAN+rVV10", "program": "dft", "energy_above_hull_meV_per_atom": 0, "band_gap_eV": 3.37, "band_gap_with_spin_orbit_eV": 3.34, "magnetic_order": "none"}, "notes_on_the_results": {"on_the_method": {"known_error": "In our tests on crystals other than halides to which it gave 4 to 6 eV, HSE06 missed 14 measured band gaps by 0.4 eV on average, nearly always too narrow, and 28 edges of absorption by as much, either way."}}, "run_times": {"this_property": ["HSE06 single point with band energies (21 atoms, 36 k-points, bands at 2 k-points): 12 s on 16 vCPUs (AMD EPYC).", "HSE06 single point (21 atoms, 18 k-points): 9 s on 16 vCPUs (AMD EPYC).", "HSE06+SOC single point (21 atoms, 18 k-points): 27 s on 16 vCPUs (Intel Xeon).", "Together these used 13 vCPU-minutes."]}}